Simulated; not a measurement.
{"formula": "Ti2InC", "space_group": "R-3m", "property": "optical response and colour of a metal", "method": {"name": "r²SCAN", "program": "dft", "known_error": "In our tests on 21 metals, its reflectance near 633 nm missed the measured one by 4 percentage points in the median, but by 19 to 28 in copper, TiN and AuAl₂, and in an earlier test by 38 in VN."}, "notes": ["The spectrum is that of independent particles, without local fields or spin–orbit coupling. The free electrons' damping isn't calculated, but taken as 0.1 eV. The transitions between bands are smeared by 0.1 eV, and their lifetimes, which would smooth peaks and dips, are left out.", "A reflectance is a flat surface's at normal incidence, and the colour is that of its mirror reflection in daylight. They and ε are means over polarisations. The film is free-standing and has that mean ε, and the sunlight is AM1.5G. The sphere is far smaller than the wavelength, and a value for a range is a mean over photon energy.", "The lowest plasmon is taken as the first energy at which ε₁ rises through zero with an ε₂ under 2, or under 5 if that zero is sharp. The strongest peak of energy loss can lie far higher. Over 8 eV ε₁ often grazes zero, so the plasmon can be many eV wide, and another zero could have counted. Its energy hasn't been tested against measurement."], "caution": "The crystal's structure or ground state is in some doubt; see the notes after the results.", "values": {"unscreened_plasma_energy_of_free_electrons_eV": 3.67, "least_unscreened_plasma_energy_over_polarisations_eV": 2.14, "polarisation_of_plasmon_and_onset": "across c", "lowest_plasmon_eV": 15.1, "interband_onset_eV": null, "reflectance_percent": {"450 nm": 50, "550 nm": 52, "633 nm": 52, "650 nm": 53}, "permittivity_at_633_nm": {"ε1": 6.2, "ε2": 22}, "interband_ε2": {"0.5 eV": 27, "0.75 eV": 34, "1 eV": 30, "1.25 eV": 20, "1.5 eV": 20, "2 eV": 21, "3 eV": 15, "5 eV": 10}, "colour_CIELAB": {"L*": 77, "a*": -1, "b*": 1, "C*": 2}, "sunlight_absorbed_by_an_opaque_piece_percent": 47, "daylight_through_a_10_nm_film_percent": 21, "width_of_hyperbolic_range_eV": 0.0, "absorption_of_a_small_sphere_in_water_um2_per_um3": {"400 to 700 nm": 13, "700 to 1350 nm": 4.8}, "mean_interband_ε2_from_800_to_2500_nm": 27}, "structure": {"cell": {"a": 3.132, "c": 21.228}, "sites": [["Ti", "6c", 0, 0, 0.2189], ["In", "3a", 0, 0, 0], ["C", "3b", 0, 0, 0.5]], "relaxed_in": "r²SCAN", "starting_structure": "a calculated one from the Alexandria database"}, "ground_state": {"method": "r²SCAN", "program": "dft", "energy_above_hull_meV_per_atom": 29, "magnetic_order": "none"}, "notes_on_the_results": {"notes": ["The free electrons' plasma energy is 3.67 eV (4.2 across c and 2.1 along c). The plasmon is given for light polarised across c, where the crystal conducts best. That polarisation's ε₁ first rises through zero at 0.65 eV, but with an ε₂ of 43 that is too damped to count as a plasmon. The lowest zero that is sharp, or has little loss, is the plasmon at 15.10 eV.", "Up to 8 eV, the mean ε₂ of the transitions between bands has local peaks of 36 at 0.8 eV and 15 at 4.5 eV. For light polarised across c, the ε₂ of the transitions between bands is already over 1 at 0.3 eV, the lowest energy that is looked at, so no onset is given. A clear window, in which it stays under 1 just above the plasmon, is looked for only where the plasmon lies under 5 eV.", "At 633 nm, depending on the polarisation, it reflects 53% across c and 50% along c, a contrast of 3 points.", "The absorption of a small sphere of it in water has no strong, clear peak between 0.5 and 5 eV, but rises to 51 μm² per μm³ by 5 eV. The sphere's plasmon needs ε₁ near −3.5 and a small ε₂.", "From 3.66 eV to 4.56 eV, ε₁ is negative for one polarisation and positive for another, and that is the widest of several such stretches. But to count as hyperbolic it has to be larger in size than ε₂ in both, and no such range is 0.05 eV wide. Within that stretch it comes nearest at 3.97 eV, where ε is −2.0 + 12i across c and 1.6 + 8.6i along c.", "The remaining notes are on the crystal's structure and ground state.", "The crystal lies 29 meV per atom above another structure of this formula, one from the Materials Project in space group P6_3/mmc."]}, "run_times": {"this_property": ["r²SCAN single point with independent-particle optics (4 atoms, 968 k-points, 51 bands, k·p interpolation between the k-points): 39 s on 4 vCPUs (Intel Xeon)."]}}